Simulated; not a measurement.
{"formula": "Ta2Co2Au", "space_group": "P4/mbm", "property": "orbital make-up of the electronic states", "method": {"name": "r²SCAN, with Löwdin's projections of the states", "program": "our DFT code", "known_error": "In our tests on 61 crystals, our DFT code and VASP agreed within 0.05 eV on a centre and 1 point on a share nine times in ten, but another choice of orbitals often changes a share by 10 to 60% of itself, and typically moves a centre by 0.1 eV, or by 0.3 for an early metal's d and 0.7 for a metal's p."}, "notes": ["Our DFT code projects the states on free atoms' orbitals, made orthogonal by Löwdin's method, and our own script averages over energy, so counts and shares are approximate.", "A shell's centre is the mean energy of the middle 80% of its filled states, over all its element's atoms, and its marks are the means around their 10% and 90% points. Its count includes its share of the bonds, so a formally empty shell has one too.", "Energies are from the Fermi level, and states are counted down to −12 eV, or −17 for Ta 5d. A shell may have gaps between its marks, so its centre is a mean and needn't be a level. Weight in a distant band can pull a mark far out, and the centre too.", "Densities of states are of both spins, and are converged to about 5%, except beside narrow peaks and in dips. Those at the Fermi level are averaged over about 0.1 eV, so beside a steep edge they take in its tail.", "The rest of the states lies in shells that aren't named, such as most elements' outer s, or in no orbital, as between the atoms. Most metals' empty p shells aren't projected on, so their neighbours' counts and shares take in part of that weight.", "These states are calculated without spin–orbit coupling, which would split Au 5d and Ta 5d.", "The remaining notes are on the crystal's structure and ground state.", "r²SCAN puts the magnetic metals Cr, Fe and Co too low in energy beside many of their compounds, so one that has been made can seem unstable, most of all where that element is among its competing phases.", "r²SCAN can give a metal moments that are too large, or that the real one lacks, and can choose the wrong order."], "values": {"filled_shells": {"Ta 5d": {"electrons_per_atom": 4.1, "centre_eV": -2.95, "lower_mark_eV": -5.9, "upper_mark_eV": -0.7}, "Co 3d": {"electrons_per_atom": 7.8, "centre_eV": -2.37, "lower_mark_eV": -4.2, "upper_mark_eV": -1.0}, "Au 5d": {"electrons_per_atom": 9.5, "centre_eV": -5.43, "lower_mark_eV": -6.5, "upper_mark_eV": -3.0}}, "states_at_the_fermi_level_per_eV_per_atom": 0.59, "mean_states_per_eV_per_atom_in_ranges_from_the_fermi_level": {"−1.5 to 0 eV": 0.82, "−0.3 to 0 eV": 0.61, "0 to 0.3 eV": 0.6, "0 to 1.5 eV": 0.66}, "shares_at_the_fermi_level_percent": {"Ta 5d": 49, "Co 3d": 30, "Au 5d": 7, "the rest": 15}, "states_at_the_fermi_level_per_eV_per_atom_of_its_element": {"Ta 5d": 0.72, "Co 3d": 0.44, "Au 5d": 0.2}}, "structure": {"cell": {"a": 6.954, "c": 3.022}, "sites": [["Ta", "4g", 0.1667, 0.6667, 0], ["Co", "4h", 0.3697, 0.8697, 0.5], ["Au", "2b", 0, 0, 0.5]], "relaxed_in": "r²SCAN", "starting_structure": "a calculated one from the Open Quantum Materials Database"}, "ground_state": {"method": "r²SCAN", "program": "our DFT code", "energy_above_hull_meV_per_atom": 31, "magnetic_order": "antiferromagnetic"}, "notes_on_the_results": {"notes": ["Within 1.5 eV of the Fermi level the density of states, per eV and atom and averaged over about 0.1 eV, is highest (1.60) at the lower end of that range. Within 1.5 eV of the Fermi level it is lowest (0.47) at the upper end of that range."]}, "run_times": {"this_property": ["Our DFT code, r²SCAN single point with density of states (10 atoms, 300 k-points, 2,200-point k-mesh for the density of states, spin-polarised): 60 s on 16 vCPUs (AMD EPYC)."]}}